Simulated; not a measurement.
{"formula": "C14H16Cl2PtS2", "space_group": "P-1", "property": "electric field gradients and quadrupole couplings", "method": {"name": "r²SCAN+rVV10", "program": "dft", "known_error": "In our tests on 74 crystals, 83 quadrupole couplings of various elements lay typically 10% from the measured ones, and within 25% four times in five, though small ones can be far off."}, "notes": ["The gradients are for atoms at rest. Vzz is the tensor's principal value of largest size. A coupling is the size of eQVzz/h, for the isotope's tabulated quadrupole moment Q (Stone, IAEA, INDC(NDS)-0833, 2021). A site's number counts its element's sites in the structure's order.", "Spin–orbit coupling is left out, which can move the gradients at and beside Pt. In our tests it moved some heavy elements' by next to nothing, and Bi's in Bi₂Se₃ by over half.", "Our tests had no ²H. Where water or a CH₃, NH₃ or NH₄ group turns, a measured coupling is an average, and can be far smaller.", "The remaining notes are on the crystal's structure and ground state.", "In a crystal of molecules, the gap in r²SCAN+rVV10 was typically 35 to 45% narrower than by G₀W₀ in our tests.", "With spin–orbit coupling a gap in r²SCAN+rVV10 is usually too narrow, so it needn't be nearer the real one than the gap without."], "values": {"sites": {"Pt": {"Vzz_1e21_V_per_m2": null}, "C1": {"Vzz_1e21_V_per_m2": 3.1, "asymmetry": 0.08}, "C2": {"Vzz_1e21_V_per_m2": -2.66, "asymmetry": 0.32}, "C3": {"Vzz_1e21_V_per_m2": 2.91, "asymmetry": 0.19}, "C4": {"Vzz_1e21_V_per_m2": 3.27, "asymmetry": 0.07}, "C5": {"Vzz_1e21_V_per_m2": 2.91, "asymmetry": 0.2}, "C6": {"Vzz_1e21_V_per_m2": 3.04, "asymmetry": 0.09}, "C7": {"Vzz_1e21_V_per_m2": 3.08, "asymmetry": 0.07}, "H1": {"Vzz_1e21_V_per_m2": 2.81, "asymmetry": 0.06, "isotope": "2H", "quadrupole_coupling_size_MHz": 0.194, "highest_NQR_line_MHz": 0.149}, "H2": {"Vzz_1e21_V_per_m2": 2.86, "asymmetry": 0.06, "isotope": "2H", "quadrupole_coupling_size_MHz": 0.198, "highest_NQR_line_MHz": 0.152}, "H3": {"Vzz_1e21_V_per_m2": 2.83, "asymmetry": 0.07, "isotope": "2H", "quadrupole_coupling_size_MHz": 0.196, "highest_NQR_line_MHz": 0.15}, "H4": {"Vzz_1e21_V_per_m2": 2.87, "asymmetry": 0.06, "isotope": "2H", "quadrupole_coupling_size_MHz": 0.198, "highest_NQR_line_MHz": 0.152}, "H5": {"Vzz_1e21_V_per_m2": 2.81, "asymmetry": 0.04, "isotope": "2H", "quadrupole_coupling_size_MHz": 0.194, "highest_NQR_line_MHz": 0.147}, "H6": {"Vzz_1e21_V_per_m2": 2.84, "asymmetry": 0.05, "isotope": "2H", "quadrupole_coupling_size_MHz": 0.196, "highest_NQR_line_MHz": 0.15}, "H7": {"Vzz_1e21_V_per_m2": 2.67, "asymmetry": 0.04, "isotope": "2H", "quadrupole_coupling_size_MHz": 0.185, "highest_NQR_line_MHz": 0.141}, "H8": {"Vzz_1e21_V_per_m2": 2.82, "asymmetry": 0.05, "isotope": "2H", "quadrupole_coupling_size_MHz": 0.195, "highest_NQR_line_MHz": 0.149}, "S": {"Vzz_1e21_V_per_m2": -18.7, "asymmetry": 0.54, "isotope": "33S", "quadrupole_coupling_size_MHz": 31.3, "highest_NQR_line_MHz": 16.4}, "Cl": {"Vzz_1e21_V_per_m2": 21.7, "asymmetry": 0.16, "Vzz_axis": "towards a neighbouring Pt", "isotope": "35Cl", "quadrupole_coupling_size_MHz": 42.9, "highest_NQR_line_MHz": 21.6}}}, "structure": {"cell": {"a": 6.66, "b": 7.894, "c": 8.426, "alpha": 88.67, "beta": 72.68, "gamma": 66.17}, "sites": [["Pt", "1a", 0, 0, 0], ["C", "2i", 0.0248, 0.4196, 0.1977], ["C", "2i", 0.0348, 0.2736, 0.7111], ["C", "2i", 0.0843, 0.5696, 0.1712], ["C", "2i", 0.1519, 0.573, 0.6598], ["C", "2i", 0.2105, 0.2653, 0.5675], ["C", "2i", 0.2679, 0.4169, 0.5421], ["C", "2i", 0.3327, 0.8211, 0.2522], ["H", "2i", 0.1152, 0.2971, 0.1062], ["H", "2i", 0.1983, 0.6904, 0.6417], ["H", "2i", 0.2193, 0.5666, 0.0594], ["H", "2i", 0.3006, 0.1433, 0.4759], ["H", "2i", 0.3331, 0.7925, 0.3792], ["H", "2i", 0.4018, 0.4119, 0.4288], ["H", "2i", 0.4033, 0.9236, 0.2118], ["H", "2i", 0.4313, 0.6943, 0.1656], ["S", "2i", 0.034, 0.9233, 0.2586], ["Cl", "2i", 0.3894, 0.8358, 0.859]], "relaxed_in": "r²SCAN+rVV10", "starting_structure": "a measured one from the Crystallography Open Database"}, "ground_state": {"method": "r²SCAN+rVV10", "program": "dft", "energy_above_hull_meV_per_atom": 126, "magnetic_order": "none"}, "notes_on_the_results": {"notes": ["In 10²¹ V/m², Vzz comes out as +6.56 (asymmetry 0.80) at Pt. That isn't given as a value, since it's what is left of large parts that cancel, on which our codes have disagreed.", "By Löwdin's projections, Cl's p orbital along the axis of Vzz holds 1.60 electrons, and the two across it 1.96 each on average. These counts move charge from anions to cations, so they compare only between sites with like neighbours, and to about 0.03 electron. In our tests such counts followed large changes of a gradient, but not always those of about 10%."]}, "run_times": {"this_property": ["r²SCAN+rVV10 single point with electric field gradients (35 atoms, 120 k-points): 16 s on 16 vCPUs (Intel Xeon).", "r²SCAN+rVV10 single point (35 atoms, 120 k-points): 35 s on 16 vCPUs (Intel Xeon).", "Together these used 14 vCPU-minutes."]}}